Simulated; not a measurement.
{"formula": "AlMoBr7", "space_group": "Pc", "property": "magnetic ordering temperature, exchange couplings and magnons", "method": {"name": "r²SCAN+U+rVV10 (U = 2.7 eV on Mo) fit to collinear orders' energies, with a classical Monte Carlo", "program": "The DFT code and UppASD 6.0.2", "known_error": "On oxides and fluorides with a U it was mostly too low, and came within a quarter of the measured ordering temperature for 7 of 9 in our first test but only 1 of 11 in a second, where it gave 0.1 to 2 times the measured one, and it was far too high for a ferromagnetic iodide."}, "notes": ["These values belong to the calculated collinear order, which may well not be the real one, and another order would have others.", "The couplings are from the energies of collinear orders, with the relaxed crystal held. 13 runs were made, in cells of up to 36 atoms. The k-meshes have 18 to 40 points.", "The Curie–Weiss temperature is much rougher than an ordering temperature, and can have the wrong sign where couplings compete.", "A coupling's neighbours are the number of such pairs that an atom of its first site has, on average.", "With the same couplings, quantum spins S would have mean-field and Curie–Weiss temperatures (S + 1)/S times as large as these classical ones.", "With a U the couplings and magnons may still be too strong. Classical spins order too low, which can hide that in the temperature.", "The remaining notes are on the crystal's structure and ground state.", "r²SCAN+U+rVV10 can choose the wrong magnetic order, or give one to a crystal that really has none."], "caution": "The crystal's structure or ground state is in some doubt; see the notes after the results.", "values": {"curie_temperature_K": 14, "mean_field_temperature_K": 23, "curie_weiss_temperature_K": 23, "model_keeps_the_order": true, "magnon_bandwidth_meV": 11, "spin_wave_stiffness_meV_Å2": 31, "exchange_stiffness_pJ_per_m": 0.08, "mean_spins_with_what_they_induce_μB": {"Mo": 2.0}, "chief_couplings": [{"pair": "Mo–Mo", "distance_Å": 6.24, "neighbours": 2, "J_meV": 0.67}, {"pair": "Mo–Mo", "distance_Å": 6.66, "neighbours": 2, "J_meV": 1.91}, {"pair": "Mo–Mo", "distance_Å": 7.47, "neighbours": 2, "J_meV": 0.14}, {"pair": "Mo–Mo", "distance_Å": 8.78, "neighbours": 2, "J_meV": 0.05}, {"pair": "Mo–Mo", "distance_Å": 9.12, "neighbours": 2, "J_meV": 0.16}]}, "structure": {"cell": {"a": 6.658, "b": 6.235, "c": 14.947, "beta": 103.47}, "sites": [["Al", "2a", 0, 0.0932, 0], ["Mo", "2a", 0.2922, 0.5057, 0.1409], ["Br", "2a", 0.0284, 0.278, 0.4921], ["Br", "2a", 0.1502, 0.2755, 0.7437], ["Br", "2a", 0.3229, 0.2516, 0.9997], ["Br", "2a", 0.5096, 0.2713, 0.2534], ["Br", "2a", 0.5817, 0.2762, 0.6187], ["Br", "2a", 0.7518, 0.1993, 0.8792], ["Br", "2a", 0.9563, 0.2369, 0.1381]], "relaxed_in": "r²SCAN+U+rVV10 (U = 2.7 eV on Mo)", "starting_structure": "a calculated one from the Open Quantum Materials Database"}, "ground_state": {"method": "r²SCAN+U+rVV10", "program": "dft", "energy_above_hull_meV_per_atom": 109, "magnetic_order": "ferromagnetic", "kind_of_order_is_decided_in_this_method": false}, "notes_on_the_results": {"notes": ["They are fitted to E = −Σ J e·e over pairs of unit vectors, so a positive J favours parallel spins. There are 5 couplings, out to 9.1 Å, which take in those of longer bonds. The fit has no separate term for one bond within that reach, at 9.12 Å, so its coupling is either missing or taken in by others. The fit misses the energies by 0.05 meV per spin, where those energies span 5.5 meV per spin.", "All of one atom's couplings add up to: Mo +5.87 meV.", "In the model this order is stable against every small turn, so no spiral, canting or other order lies lower.", "The magnons are from linear spin-wave theory without anisotropy. Their stiffness is the geometric mean of three principal values that run from 10 to 93 meV Å².", "The remaining notes are on the crystal's structure and ground state.", "The crystal's relaxation moved far from the starting structure.", "The magnetic order is undecided, since the lowest states are too close to rank with confidence.", "The gap in r²SCAN+U+rVV10 may be too narrow, but a U on Mo or W can also open a gap in a crystal that is really a metal."]}, "run_times": {"this_property": ["r²SCAN+U+rVV10 single point, 13 runs (spin-polarised): from 28 s to 64 s (both of those: 36 atoms, 18 k-points) on 16 vCPUs (Intel Xeon), summing to 10 min.", "UppASD, classical Heisenberg Monte Carlo temperature scan with the model's ground state and spin waves (2 spins and 10 couplings per cell, supercells of some thousands of spins): 19 s on 16 vCPUs (AMD EPYC).", "Together these used 2.8 vCPU-hours."]}}